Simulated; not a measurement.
{"formula": "Rb3NaS2", "space_group": "Ibam", "property": "relaxed structure and formation energy", "method": {"name": "r²SCAN+rVV10", "program": "dft", "known_error": "On compounds with a large volume per atom in our tests, it missed measured formation enthalpies by 0.06 eV per atom and volumes by 1.7% on average. Its competing phases and elements may have used any of our builds. Put on one zero, their energies agreed within 0.13 meV per atom in nine of ten, but about one magnetic run in fifty ended in another state."}, "notes": ["A learned potential took the relaxation's first steps, and DFT finished it. No distortion of lower symmetry was looked for, except any that an order of spins or orbitals brings, so the crystal may be unstable against one.", "The hull is built from a list of measured and predicted phases of these elements, in the same method. Most of those were relaxed by a learned potential and then loosely by DFT, which in a few left the potential's cell as it was.", "A label such as Rb1 counts that element's sites, in the structure's order.", "The formation energy is relative to bcc Rb, bcc Na and orthorhombic S₈.", "Our list of phases has no other structure of this formula, so none was compared.", "The gap in r²SCAN+rVV10 is typically 20 to 30% too narrow, by our tests."], "structure": {"cell": {"a": 7.541, "b": 15.125, "c": 6.767}, "sites": [["Rb", "4a", 0, 0, 0.25], ["Rb", "8j", 0.2043, 0.32, 0], ["Na", "4b", 0.5, 0, 0.25], ["S", "8j", 0.21, 0.6091, 0]], "relaxed_in": "r²SCAN+rVV10", "before_relaxation": {"source": "a calculated one from the Alexandria database", "space_group": "Ibam", "cell": {"a": 7.821, "b": 15.285, "c": 6.891}, "sites": [["Rb", "4a", 0, 0, 0.25], ["Rb", "8j", 0.1845, 0.3162, 0], ["Na", "4b", 0.5, 0, 0.25], ["S", "8j", 0.2103, 0.6077, 0]]}}, "values": {"formation_energy_eV_per_atom": -1.221, "energy_above_hull_meV_per_atom": 41, "cohesive_energy_eV_per_atom": 2.85, "band_gap_eV": 2.52, "gap_is_direct": true, "least_direct_gap_eV": 2.52, "density_g_per_cm3": 2.96, "volume_Å3_per_atom": 32.16, "magnetic_order": "none", "dimensions_of_bonding": 3, "is_polar": false, "nearest_neighbours_Å": {"Na–S": 2.84, "Rb–S": 3.22}, "neighbours": {"Rb1": "4 S at 3.22 Å [RbS₄ tetrahedron, angles 94 to 118°]", "Rb2": "4 S (1 at 3.25, 1 at 3.30 and 2 at 3.55 Å) and 2 Na at 3.56 Å [RbS₄, with angles of 85, 107, 120 and 145°]", "Na": "4 S at 2.84 Å [NaS₄ tetrahedron]", "S": "2 Na at 2.84 Å (73° apart) and 6 Rb at 3.22 to 3.55 Å"}, "shortest_distances_of_other_pairs_Å": {"Rb–Rb": 3.38, "Na–Na": 3.38}, "lowest_mixture_of_other_formulas": [{"formula": "Rb2S", "space_group": "Fm-3m", "share_of_atoms": 0.5, "formation_energy_eV_per_atom": -1.227, "structure_is_from": "the Materials Project"}, {"formula": "RbNaS", "space_group": "P4/nmm", "share_of_atoms": 0.5, "formation_energy_eV_per_atom": -1.297, "structure_is_from": "the Materials Project"}], "energy_above_that_mixture_meV_per_atom": 41}, "notes_on_the_results": {"notes": ["Through its 4 S, Na shares edges with 2 Na. That count leaves out Rb.", "The relaxed crystal is itself among the listed phases, one from Alexandria.", "No moments survive from a start with parallel spins.", "The band gap is direct, at Γ."]}, "run_times": {"relaxation_and_ground_state": ["The learned potential PET-MAD, first guess at the structure, which DFT may not use (12 atoms): 11 s on 4 vCPUs (Intel Xeon).", "r²SCAN+rVV10 single point, 2 runs (12 atoms): 30 s (32 k-points, spin-polarised) and 43 s (96 k-points) on 4 vCPUs (AMD EPYC 7R43).", "r²SCAN+rVV10 relaxation (12 atoms, 32 k-points, 6 steps): 20 s on 4 vCPUs (Intel Xeon Platinum 8488C).", "r²SCAN+rVV10 single point with band energies (12 atoms, 32 k-points, bands at 30 k-points): 8 s on 4 vCPUs (AMD EPYC 9R45).", "r²SCAN+rVV10 single point with band energies (12 atoms, 32 k-points, bands at 4 k-points): 3 s on one H100 GPU.", "Together these used 7.5 vCPU-minutes and 3 s of an H100."]}}